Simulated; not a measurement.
{"formula": "ZrTiNb", "space_group": "I2_12_12_1", "property": "orbital make-up of the electronic states", "method": {"name": "r²SCAN, with Löwdin's projections of the states", "program": "our DFT code", "known_error": "In our tests on 61 crystals, our DFT code and VASP agreed within 0.05 eV on a centre and 1 point on a share nine times in ten, but another choice of orbitals often changes a share by 10 to 60% of itself, and typically moves a centre by 0.1 eV, or by 0.3 for an early metal's d and 0.7 for a metal's p."}, "notes": ["Our DFT code projects the states on free atoms' orbitals, made orthogonal by Löwdin's method, and our own script averages over energy, so counts and shares are approximate.", "A shell's centre is the mean energy of the middle 80% of its filled states, over all its element's atoms, and its marks are the means around their 10% and 90% points. Its count includes its share of the bonds, so a formally empty shell has one too.", "Energies are from the Fermi level, and states are counted down to −17 eV. A shell may have gaps between its marks, so its centre is a mean and needn't be a level. Weight in a distant band can pull a mark far out, and the centre too.", "Densities of states are of both spins, and are converged to about 5%, except beside narrow peaks and in dips. Those at the Fermi level are averaged over about 0.1 eV, so beside a steep edge they take in its tail.", "The rest of the states lies in shells that aren't named, such as most elements' outer s, or in no orbital, as between the atoms. Most metals' empty p shells aren't projected on, so their neighbours' counts and shares take in part of that weight."], "structure": {"cell": {"a": 5.161, "b": 5.781, "c": 7.951}, "sites": [["Zr", "4c", 0, 0.25, 0.1252], ["Ti", "4a", 0.5026, 0, 0.25], ["Nb", "4b", 0.25, 0.7827, 0]], "relaxed_in": "r²SCAN", "starting_structure": "a calculated one from the Alexandria database"}, "values": {"filled_shells": {"Zr 4d": {"electrons_per_atom": 3.0, "centre_eV": -1.1, "lower_mark_eV": -2.7, "upper_mark_eV": -0.2}, "Ti 3d": {"electrons_per_atom": 2.8, "centre_eV": -1.07, "lower_mark_eV": -2.6, "upper_mark_eV": -0.2}, "Nb 4d": {"electrons_per_atom": 4.5, "centre_eV": -1.53, "lower_mark_eV": -2.9, "upper_mark_eV": -0.4}}, "states_at_the_fermi_level_per_eV_per_atom": 1.65, "mean_states_per_eV_per_atom_in_ranges_from_the_fermi_level": {"−1.5 to 0 eV": 1.57, "−0.3 to 0 eV": 1.77, "0 to 0.3 eV": 1.58, "0 to 1.5 eV": 0.9}, "shares_at_the_fermi_level_percent": {"Zr 4d": 37, "Ti 3d": 30, "Nb 4d": 21, "the rest": 13}, "states_at_the_fermi_level_per_eV_per_atom_of_its_element": {"Zr 4d": 1.81, "Ti 3d": 1.49, "Nb 4d": 1.02}}, "ground_state": {"method": "r²SCAN", "program": "our DFT code", "energy_above_hull_meV_per_atom": 105, "magnetic_order": "none"}, "notes_on_the_results": {"notes": ["Within 1.5 eV of the Fermi level the density of states, per eV and atom and averaged over about 0.1 eV, is highest (1.99) at −0.75 eV. It stays above half of that from −1.18 to +0.42 eV. Within 1.5 eV of the Fermi level it is lowest (0.50) at +0.75 eV.", "The remaining notes are on the crystal's structure and ground state.", "The crystal's relaxation began in space group Imma with 6 atoms in the primitive cell, and didn't keep that symmetry."]}, "run_times": {"this_property": ["Our DFT code, r²SCAN single point with density of states (6 atoms, 9×9×9 k-mesh, 17×17×17 k-mesh for the density of states): 3.3 min on 4 vCPUs (Intel Xeon)."]}}